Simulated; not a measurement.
{"formula": "Sr5FeMo4O15", "space_group": "P1", "property": "band gap and magnetic moments under pressure", "method": {"name": "r²SCAN+U (U = 2.5 eV on Fe and 2.7 eV on Mo), from cells of slightly less and more volume with the shape and atoms relaxed, at 0 K", "program": "dft", "known_error": "In our tests of r²SCAN on nine mostly stiff crystals without moments, the gap's dE/d ln V was on average 1.0 eV from the measured one and its dE/dP 7 meV per GPa, though a soft crystal's error per GPa can be many times that, and those tests say nothing of a magnet's slopes."}, "notes": ["The remaining notes are on the crystal's structure and ground state.", "The gap in r²SCAN+U may be too narrow, but a U on Mo or W can also open a gap in a crystal that is really a metal.", "r²SCAN+U can choose the wrong magnetic order, or give one to a crystal that really has none.", "With a U, an order of the d orbitals can distort a crystal far more than it really does."], "values": {"gap_slope_with_pressure_meV_per_GPa": -11.1, "gap_slope_with_log_volume_eV": 1.88, "least_direct_gap_slope_with_log_volume_eV": null, "log_moment_slope_with_log_volume": 0.32, "hydrostatic_bulk_modulus_GPa": 169}, "structure": {"cell": {"a": 5.603, "b": 6.922, "c": 8.972, "alpha": 74.31, "beta": 71.9, "gamma": 89.58}, "sites": [["Sr", "1a", 0, 0, 0], ["Sr", "1a", 0.19, 0.7935, 0.6219], ["Sr", "1a", 0.4032, 0.6024, 0.2022], ["Sr", "1a", 0.6022, 0.3908, 0.8129], ["Sr", "1a", 0.7939, 0.1873, 0.4192], ["Fe", "1a", 0.5899, 0.8951, 0.8144], ["Mo", "1a", 0.0015, 0.4961, 0.0117], ["Mo", "1a", 0.2027, 0.2918, 0.6107], ["Mo", "1a", 0.396, 0.0948, 0.2111], ["Mo", "1a", 0.7965, 0.6952, 0.4115], ["O", "1a", 0.036, 0.5153, 0.4967], ["O", "1a", 0.0566, 0.9212, 0.2913], ["O", "1a", 0.0997, 0.3932, 0.8131], ["O", "1a", 0.2396, 0.3201, 0.0999], ["O", "1a", 0.2868, 0.7053, 0.9079], ["O", "1a", 0.2962, 0.1875, 0.4095], ["O", "1a", 0.3874, 0.0833, 0.7116], ["O", "1a", 0.5078, 0.9941, 0.0142], ["O", "1a", 0.5267, 0.4704, 0.5243], ["O", "1a", 0.5359, 0.8559, 0.3347], ["O", "1a", 0.7091, 0.7894, 0.6007], ["O", "1a", 0.7291, 0.2757, 0.1258], ["O", "1a", 0.7835, 0.6814, 0.9151], ["O", "1a", 0.8887, 0.6008, 0.2192], ["O", "1a", 0.8913, 0.1029, 0.7037]], "relaxed_in": "r²SCAN+U (U = 2.5 eV on Fe and 2.7 eV on Mo)", "starting_structure": "a calculated one from the Materials Project"}, "ground_state": {"method": "r²SCAN+U", "program": "dft", "energy_above_hull_meV_per_atom": 14, "band_gap_eV": 0.93, "magnetic_order": "antiferromagnetic"}, "notes_on_the_results": {"notes": ["With 2% less and more volume (steps of 0.02 in ln V), and the shape and atoms relaxed, in the same magnetic order, the pressure changes by +3.53 and −3.22 GPa, which is a bulk modulus of 169 GPa. Each 1% of volume changes a by 0.35%, b by 0.33% and c by 0.33%, and the angles too.", "The r²SCAN+U gap changes by −36 meV when squeezed and by +39 meV when stretched, so dE/d ln V is 1.88 eV and dE/dP is −11.1 meV per GPa.", "The least direct gap is given no slope, since the cell folds the bands of a smaller one.", "The integral of the spin density's size, which is 0.45 μB per atom, changes by −0.64% when squeezed and by +0.65% when stretched, so d ln m/d ln V is 0.32.", "The remaining notes are on the crystal's structure and ground state.", "The crystal's relaxation began in space group C2/m with 25 atoms in the primitive cell, and didn't keep that symmetry."]}, "run_times": {"this_property": ["r²SCAN+U relaxation in a fixed cell, 9 runs (50 atoms, 72 k-points, spin-polarised): from 8.0 min (4 steps) to 17 min (9 steps) on 16 vCPUs (AMD EPYC), summing to 1.8 h.", "r²SCAN+U single point with band energies, 3 runs (50 atoms, 72 k-points, bands at 58 k-points, spin-polarised): 2.9 to 3.4 min each on 16 vCPUs (AMD EPYC), summing to 9.4 min.", "Together these used 32 vCPU-hours."]}}